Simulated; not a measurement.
{"formula": "SmPtGe2", "space_group": "Immm", "property": "relaxed structure and formation energy", "method": {"name": "r²SCAN", "program": "our DFT code", "known_error": "On compounds of trivalent lanthanides with 4f in the core in our tests, it missed measured volumes by 1.5% and five formation enthalpies by 0.1 eV per atom on average. Its competing phases and elements may have used any of our builds. Put on one zero, their energies agreed within 0.13 meV per atom in nine of ten, but about one magnetic run in fifty ended in another state."}, "notes": ["A learned potential took the relaxation's first steps, and DFT finished it. No distortion of lower symmetry was looked for, except any that an order of spins or orbitals brings, so the crystal may be unstable against one.", "The values with spin–orbit coupling rest on a further run, with no atom moved. All the others leave it out. In our tests on six compounds, our DFT code and VASP differed by 0.01 eV per atom on average in the coupling's effect on the formation energy. The coupling's change in the states at the Fermi level is from a coarse mesh of k-points, which in our tests left it up to 0.06 per eV per atom off.", "The hull is built from a list of measured and predicted phases of these elements, in the same method. Most of those were relaxed by a learned potential and then loosely by DFT, which in a few left the potential's cell as it was.", "The states at the Fermi level are averaged over about 0.1 eV.", "A label such as Sm1 counts that element's sites, in the structure's order.", "The formation energy is relative to rhombohedral Sm, fcc Pt and diamond Ge.", "Sm is calculated as trivalent, with its 4f electrons held in the core, so their moment and levels are left out. Its PAW file is pslibrary's, regenerated with an added f projector that was set by agreement with VASP.", "Holding 4f in the core leaves false steps in formation energy from one lanthanide to the next. The energy above the hull mostly cancels these steps. A frozen 4f shell overstates the lanthanides' contraction.", "Its values with spin–orbit coupling are our DFT code's without it, plus the changes that VASP finds in r²SCAN, since our DFT code can't add it with our PAW files that hold 4f electrons in the core."], "caution": "Some of these results are doubtful; see the notes after them.", "structure": {"cell": {"a": 4.383, "b": 8.755, "c": 16.49}, "sites": [["Sm", "4g", 0, 0.2404, 0], ["Sm", "4i", 0, 0, 0.2019], ["Pt", "8l", 0, 0.2467, 0.3509], ["Ge", "4i", 0, 0, 0.4268], ["Ge", "4j", 0.5, 0, 0.0741], ["Ge", "8l", 0, 0.3494, 0.1999]], "relaxed_in": "r²SCAN", "before_relaxation": {"source": "a calculated one from the Materials Project", "space_group": "Immm", "cell": {"a": 4.401, "b": 8.755, "c": 16.434}, "sites": [["Sm", "4g", 0, 0.2381, 0], ["Sm", "4i", 0, 0, 0.2026], ["Pt", "8l", 0, 0.2466, 0.3508], ["Ge", "4i", 0, 0, 0.4267], ["Ge", "4j", 0.5, 0, 0.0743], ["Ge", "8l", 0, 0.349, 0.1988]]}}, "values": {"formation_energy_eV_per_atom": -0.971, "energy_above_hull_meV_per_atom": 0, "band_gap_eV": 0.0, "states_at_fermi_level_per_eV_per_atom": 0.28, "unenhanced_sommerfeld_coefficient_mJ_per_K2_per_mol_of_atoms": 0.66, "density_g_per_cm3": 10.3, "volume_Å3_per_atom": 19.78, "magnetic_order_without_4f_moments": "none", "formation_energy_with_spin_orbit_eV_per_atom": -0.953, "band_gap_with_spin_orbit_eV": 0.0, "states_at_fermi_level_with_spin_orbit_per_eV_per_atom": 0.28, "dimensions_of_bonding": 3, "is_polar": false, "nearest_neighbours_Å": {"Ge–Ge": 2.41, "Pt–Ge": 2.49, "Sm–Ge": 3.03}, "neighbours": {"Sm1": "10 Ge (4 at 3.28, 4 at 3.38 and 2 at 3.43 Å) and 4 Pt at 3.30 Å", "Sm2": "8 Ge (4 at 3.03, 2 at 3.04 and 2 at 3.06 Å) and 6 Pt (4 at 3.24 and 2 at 3.27 Å)", "Pt": "5 Ge at 2.49 to 2.65 Å and 5 Sm (2 at 3.24, 1 at 3.27 and 2 at 3.30 Å)", "Ge1": "1 Ge at 2.41 Å, 2 Pt at 2.50 Å and 4 Sm at 3.38 Å [4 more Ge at 3.30 Å]", "Ge2": "1 Ge at 2.44 Å, 2 Pt at 2.54 Å and 6 Sm (2 at 3.04 and 4 at 3.28 Å)", "Ge3": "3 Pt (2 at 2.49 and 1 at 2.65 Å), 1 Ge at 2.64 Å and 4 Sm (2 at 3.03, 1 at 3.06 and 1 at 3.43 Å) [4 more Ge at 3.25 to 3.30 Å]"}, "shortest_distances_of_other_pairs_Å": {"Sm–Sm": 3.94, "Pt–Pt": 3.99}, "lowest_mixture_of_other_formulas": [{"formula": "Sm3Pt4Ge6", "space_group": "Pnma", "share_of_atoms": 0.65, "formation_energy_eV_per_atom": -0.986, "structure_is_from": "the Materials Project"}, {"formula": "Sm2PtGe3", "space_group": "Fmmm", "share_of_atoms": 0.2, "formation_energy_eV_per_atom": -1.009, "structure_is_from": "Alexandria"}, {"formula": "Sm2PtGe6", "space_group": "Cmce", "share_of_atoms": 0.15, "formation_energy_eV_per_atom": -0.688, "structure_is_by_analogy": true}], "energy_above_that_mixture_meV_per_atom": -25}, "notes_on_the_results": {"notes": ["Learned potentials relaxed some other structures of this formula and put them higher, and DFT didn't calculate them, so one may still be lower. The nearest is in space group Cmcm, and is estimated to lie about 25 meV per atom higher.", "The relaxed crystal is itself among the listed phases, one from the Materials Project, and the Materials Project or the COD lists a sample in its space group.", "No lower state came from starting with parallel spins.", "Its electrons could fill whole bands, but these overlap the next by at least 1.52 eV."]}, "run_times": {"relaxation_and_ground_state": ["The learned potential PET-OMat, first guess at the structure, which DFT may not use (16 atoms): 14 s on 4 vCPUs (AMD EPYC).", "Our DFT code, r²SCAN single point, 2 runs (16 atoms): 16 s (120 k-points, light settings) and 24 s (40 k-points, spin-polarised) on 4 vCPUs (AMD EPYC).", "Our DFT code, r²SCAN single point, 3 runs (16 atoms): from 11 s (120 k-points, spin-polarised, light settings) to 15 s (288 k-points) on 16 vCPUs (AMD EPYC), summing to 37 s.", "Our DFT code, r²SCAN relaxation, 2 runs (16 atoms): 24 s (135 k-points, 6 steps) and 27 s (288 k-points, 5 steps) on 16 vCPUs (AMD EPYC).", "Our DFT code, r²SCAN single point with band energies (16 atoms, 135 k-points, bands at 123 k-points): 15 s on 16 vCPUs (AMD EPYC)."]}}